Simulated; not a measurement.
{"material": "amorphous SiO₂/largely crystalline HfO₂ with an oxide layer of 75% Sr and 25% Pr", "family": "dipole layers between amorphous silica and largely crystalline hafnia", "design": {"dopant": "Sr", "codopant": "Pr", "share": 25}, "added_cations_1e14_per_cm2": {"Pr": 1.81, "Sr": 5.44}, "method": "Learned potentials made this structure. NEP89 quenched the two films, and PET-MAD relaxed them, and then, with every mass set to 25 u, melted the middle of the stack at 5000 K, held it at 3200 K for 4.5 ps, cooled it to 1400 K in 9 ps and then to 100 K, and relaxed it. r²SCAN in our DFT code at 500 eV (PAW, Γ point, dipole correction) then relaxed it for up to 12 steps, towards 0.12 eV/Å. Atoms tagged 0 stayed where the potentials put them, and those tagged 2 moved as one body. The undoped stacks' and crystalline oxides' values were calculated beforehand in our DFT code, with the same PAW files. A threshold shift is the vacuum step of a blank, which is the same stack with a layer of HfO₂, less this stack's. The learned potential is poor for open 4f shells, so it melted La in place of Pr, and only the DFT relaxation tells the two apart. There Pr is trivalent, with its 4f electrons held in the core, so their levels are left out of the gap.", "check_against_measurements": "This method missed its check: for six elements, differences between mean shifts were 0.32 V off, where 0.25 was allowed and predicting no change gives 0.44. That supports a large change's direction, and not its size. The other quantities are unchecked. No measured shift was compared for Pr. Measured with Sr alone, in other stacks: the most negative of five caps of unknown dose (Kirsch et al., Applied Physics Letters, 2008), whose shifts were 0.25 to 0.6 V in size (Sivasubramani et al., VLSI Symposium 2007).", "limits": "There is no silicon channel, gate metal or fixed charge, and the layer was put at the interface by hand. The potentials have no explicit long-range electrostatics. PET-MAD's energies favour large dipoles more than r²SCAN's do, so it probably exaggerates differences between layers. The slab's free faces can set its gap. The melt's height is fixed by an assumed volume for each oxide, which the added thickness mostly repeats.", "note": "This is one small glass. Its step scatters from glass to glass by 0.6 to 1.2 V, depending on the layer, so only the mean of many is a prediction. A state's shares are as our DFT code divides it among the atoms, and another division would give other shares.", "caution": "Some of these results are doubtful; see the notes after them.", "zero_of_the_shifts": "The blank only adds HfO₂ to HfO₂, which should shift nothing, yet its vacuum step lies 0.26 ± 0.05 V from that of the stack with no layer, for an unknown cause. So the zero of these shifts is unsure by about that much, and those from the blank were mostly more negative than the measured ones.", "threshold_shift_of_all_cells_V": {"mean": -0.888, "standard_error": 0.077, "cells": 127, "mean_from_the_stack_with_no_layer": -0.621}, "r2SCAN": {"vacuum_step_hafnia_less_silica_eV": -0.06, "slab_gap_eV": 4.289, "highest_filled_state_shares": {"O": 0.95, "Si": 0.01, "Hf": 0.02, "Sr": 0.0, "Pr": 0.02}, "lowest_empty_state_shares": {"O": 0.57, "Si": 0.11, "Hf": 0.27, "Sr": 0.03, "Pr": 0.01}, "threshold_shift_V": -1.629, "largest_force_left_eV_per_angstrom": 0.104, "dopants": {"Pr": {"effective_coordination_number": 5.1, "oxygen_bond_angstrom": 2.415, "share_of_its_oxygens_on_Si": 0.2, "share_of_its_oxygens_on_Hf": 0.7}, "Sr": {"effective_coordination_number": 5.24, "oxygen_bond_angstrom": 2.561, "share_of_its_oxygens_on_Si": 0.67, "share_of_its_oxygens_on_Hf": 0.33}}, "Si_O_Si_bridges": 42, "oxygens_on_one_Si": 12, "O_O_bonds": 0}, "structure_from_the_learned_potentials": {"cell_angstrom": [10.5, 10.5, 29.0], "elements": "O O O O O O O O O Si O O Si Si O Si Si Si O O O O O O O Si O O O O O Si O O O O O O O O O O Si Si Si O Si O O O Si O O O Si Si O O Si Si Si O Si O Si Si O O Si O Si Si O Hf O O O O O O O Hf Hf O O O Hf Hf O Hf O O O Hf Hf O Hf O O O Hf O O O O O O Hf O O O O Hf O O Hf O Hf Hf O O O O Hf O Hf O O O O O Hf O Hf Hf O Hf Hf O Hf O Hf O O O O O Sr O O Sr O Sr O O Pr Sr Sr Sr Pr O", "tags": "10010001001010111010110111011000110111100011001000000010111011111011000022212112122111212112221111111212121121222111112212211211122222122122212211111111111111111", "positions_angstrom": [[3.378, 2.816, 9.603], [7.977, 2.748, 6.782], [0.426, 9.484, 7.364], [8.059, 8.226, 10.957], [2.584, 2.646, 5.655], [4.185, 0.449, 6.116], [9.515, 9.741, 5.178], [1.57, 5.469, 9.742], [2.039, 4.202, 7.681], [7.746, 1.691, 7.978], [2.357, 9.348, 12.106], [6.371, 1.012, 7.521], [2.757, 1.307, 9.367], [0.568, 9.525, 5.738], [5.18, 3.38, 13.862], [5.396, 5.325, 9.548], [1.642, 5.323, 11.357], [9.56, 9.828, 8.152], [5.551, 9.095, 10.658], [1.297, 8.131, 5.241], [0.443, 7.94, 10.719], [3.953, 0.295, 9.625], [8.597, 4.931, 5.541], [3.137, 8.283, 9.816], [7.679, 2.228, 9.548], [3.83, 3.306, 11.088], [0.085, 3.268, 6.153], [8.766, 5.888, 10.062], [5.014, 4.411, 10.847], [8.351, 9.051, 7.397], [9.152, 0.88, 7.982], [5.559, 10.349, 6.774], [6.752, 1.831, 12.184], [0.131, 4.77, 11.626], [2.138, 6.81, 7.416], [1.509, 1.168, 10.324], [9.6, 9.751, 9.735], [8.012, 4.005, 11.579], [2.574, 4.077, 11.813], [9.245, 4.48, 8.125], [2.243, 1.184, 7.807], [7.773, 6.522, 7.492], [9.057, 5.278, 11.565], [6.51, 7.808, 11.084], [9.147, 3.828, 6.616], [1.614, 5.299, 5.358], [5.378, 1.962, 13.133], [8.038, 7.598, 5.155], [1.598, 0.23, 5.405], [6.657, 4.666, 8.751], [1.607, 3.85, 6.162], [4.051, 5.562, 8.674], [10.165, 6.702, 6.521], [6.602, 9.758, 5.634], [7.947, 2.37, 11.236], [1.216, 6.734, 6.081], [4.186, 2.007, 11.957], [6.063, 6.738, 9.927], [4.435, 9.278, 9.479], [2.69, 1.112, 6.238], [8.047, 3.746, 16.741], [8.802, 6.166, 12.828], [9.574, 8.835, 11.096], [6.022, 7.287, 12.492], [2.028, 8.176, 11.104], [8.066, 5.465, 8.672], [5.188, 0.66, 14.062], [9.419, 1.838, 11.483], [8.619, 6.443, 6.119], [5.19, 9.317, 8.006], [2.451, 5.576, 8.429], [8.099, 9.102, 5.785], [5.567, 3.956, 22.028], [4.097, 7.457, 23.415], [2.802, 2.21, 23.79], [1.843, 3.616, 17.952], [5.244, 9.206, 23.841], [4.568, 2.555, 16.739], [6.937, 0.392, 18.107], [8.097, 3.958, 21.838], [4.862, 6.145, 15.539], [6.684, 5.706, 22.318], [1.433, 2.21, 22.315], [1.63, 2.129, 20.159], [9.402, 5.71, 19.488], [6.917, 2.094, 20.142], [1.434, 9.208, 22.313], [6.552, 6.941, 16.41], [10.495, 2.206, 23.842], [2.932, 0.467, 19.719], [6.961, 3.715, 18.049], [2.803, 9.211, 23.788], [2.801, 5.713, 23.789], [4.097, 0.457, 23.418], [8.259, 4.081, 19.699], [4.143, 2.538, 19.641], [2.87, 4.176, 19.531], [2.016, 7.99, 17.855], [2.232, 1.951, 14.765], [4.422, 0.348, 18.303], [5.699, 9.22, 18.638], [2.847, 7.458, 21.83], [9.657, 0.678, 18.066], [5.242, 5.706, 23.84], [1.715, 0.592, 18.03], [8.052, 5.71, 23.794], [6.973, 5.662, 20.259], [5.604, 2.128, 18.363], [0.317, 3.959, 22.028], [4.186, 8.876, 19.855], [0.318, 7.459, 22.027], [10.496, 9.208, 23.841], [9.348, 7.458, 23.42], [4.999, 8.33, 16.984], [9.454, 2.341, 19.976], [3.2, 7.306, 16.227], [10.257, 9.183, 16.271], [0.414, 9.427, 18.058], [4.096, 3.956, 23.418], [8.097, 0.458, 21.836], [9.442, 8.98, 19.381], [8.054, 2.21, 23.795], [8.099, 7.457, 21.836], [0.347, 2.319, 18.491], [3.763, 5.841, 18.771], [6.685, 2.209, 22.32], [1.651, 9.325, 20.116], [7.005, 9.301, 20.238], [7.119, 7.641, 18.215], [2.847, 0.459, 21.832], [5.569, 0.459, 22.028], [9.35, 0.457, 23.419], [0.318, 0.458, 22.024], [1.432, 5.71, 22.314], [2.781, 7.392, 19.661], [5.244, 2.207, 23.845], [6.685, 9.208, 22.318], [8.313, 0.515, 19.689], [5.571, 7.457, 22.027], [9.347, 3.958, 23.422], [8.053, 9.211, 23.793], [8.303, 7.282, 19.793], [2.845, 3.959, 21.834], [10.494, 5.709, 23.843], [7.74, 5.231, 16.077], [2.28, 6.701, 11.891], [9.403, 3.648, 17.71], [6.634, 5.235, 13.63], [1.691, 5.73, 20.254], [9.812, 9.41, 12.563], [0.964, 0.8, 12.669], [7.935, 2.5, 15.779], [8.189, 0.103, 15.913], [3.014, 8.845, 15.082], [2.029, 5.959, 15.448], [3.239, 3.972, 15.39], [4.498, 9.002, 13.183], [0.038, 2.789, 9.594], [9.913, 7.622, 14.447], [3.414, 0.536, 15.954], [7.511, 8.092, 15.257]]}, "structure_after_r2SCAN": {"cell_angstrom": [10.5, 10.5, 29.0], "elements": "O O O O O O O O O Si O O Si Si O Si Si Si O O O O O O O Si O O O O O Si O O O O O O O O O O Si Si Si O Si O O O Si O O O Si Si O O Si Si Si O Si O Si Si O O Si O Si Si O Hf O O O O O O O Hf Hf O O O Hf Hf O Hf O O O Hf Hf O Hf O O O Hf O O O O O O Hf O O O O Hf O O Hf O Hf Hf O O O O Hf O Hf O O O O O Hf O Hf Hf O Hf Hf O Hf O Hf O O O O O Sr O O Sr O Sr O O Pr Sr Sr Sr Pr O", "tags": "10010001001010111010110111011000110111100011001000000010111011111011000022212112122111212112221111111212121121222111112212211211122222122122212211111111111111111", "positions_angstrom": [[3.309, 2.846, 9.595], [7.977, 2.748, 6.782], [0.426, 9.484, 7.364], [8.061, 8.257, 10.923], [2.584, 2.646, 5.655], [4.185, 0.449, 6.116], [9.515, 9.741, 5.178], [1.542, 5.487, 9.722], [2.039, 4.202, 7.681], [7.746, 1.691, 7.978], [2.485, 9.395, 12.016], [6.371, 1.012, 7.521], [2.728, 1.317, 9.371], [0.568, 9.525, 5.738], [4.873, 3.677, 13.597], [5.399, 5.343, 9.541], [1.633, 5.384, 11.332], [9.56, 9.828, 8.152], [5.567, 9.152, 10.636], [1.297, 8.131, 5.241], [0.492, 7.958, 10.722], [3.949, 0.328, 9.6], [8.597, 4.931, 5.541], [3.162, 8.282, 9.754], [7.664, 2.226, 9.558], [3.792, 3.339, 11.066], [0.085, 3.268, 6.153], [8.798, 5.949, 10.024], [5.006, 4.409, 10.816], [8.351, 9.051, 7.397], [9.152, 0.88, 7.982], [5.559, 10.349, 6.774], [6.699, 2.03, 12.252], [0.129, 4.846, 11.636], [2.138, 6.81, 7.416], [1.477, 1.168, 10.323], [9.631, 9.744, 9.724], [8.041, 4.074, 11.497], [2.551, 4.126, 11.796], [9.245, 4.48, 8.125], [2.243, 1.184, 7.807], [7.773, 6.522, 7.492], [9.062, 5.363, 11.542], [6.506, 7.858, 11.069], [9.147, 3.828, 6.616], [1.614, 5.299, 5.358], [5.258, 2.206, 13.091], [8.038, 7.598, 5.155], [1.598, 0.23, 5.405], [6.657, 4.666, 8.751], [1.607, 3.85, 6.162], [4.051, 5.562, 8.674], [10.165, 6.702, 6.521], [6.602, 9.758, 5.634], [7.912, 2.434, 11.247], [1.216, 6.734, 6.081], [4.146, 1.991, 11.875], [6.066, 6.751, 9.935], [4.434, 9.311, 9.473], [2.69, 1.112, 6.238], [7.824, 4.618, 16.354], [8.772, 6.265, 12.783], [9.596, 8.827, 11.076], [6.0, 7.367, 12.477], [2.093, 8.204, 11.075], [8.066, 5.465, 8.672], [5.177, 1.013, 14.171], [9.346, 1.842, 11.558], [8.619, 6.443, 6.119], [5.19, 9.317, 8.006], [2.451, 5.576, 8.429], [8.099, 9.102, 5.785], [5.258, 4.802, 21.631], [3.788, 8.303, 23.018], [2.492, 3.056, 23.393], [1.582, 4.384, 17.476], [4.935, 10.052, 23.444], [4.29, 3.302, 16.366], [6.626, 1.216, 17.692], [7.787, 4.804, 21.441], [4.513, 6.901, 15.204], [6.374, 6.552, 21.922], [1.124, 3.056, 21.918], [1.33, 2.982, 19.728], [9.087, 6.551, 19.06], [6.619, 2.935, 19.75], [1.125, 10.054, 21.916], [6.172, 7.755, 16.027], [10.186, 3.052, 23.445], [2.562, 1.304, 19.348], [6.738, 4.509, 17.637], [2.493, 10.057, 23.391], [2.491, 6.559, 23.392], [3.788, 1.303, 23.021], [7.968, 4.929, 19.331], [3.874, 3.519, 19.232], [2.542, 5.036, 19.062], [1.566, 8.791, 17.479], [1.995, 2.415, 14.526], [4.134, 1.199, 18.066], [5.392, 10.02, 18.265], [2.538, 8.304, 21.434], [9.337, 1.514, 17.633], [4.933, 6.552, 23.444], [1.416, 1.369, 17.615], [7.742, 6.556, 23.397], [6.663, 6.494, 19.846], [5.31, 2.971, 18.001], [0.008, 4.805, 21.632], [3.876, 9.615, 19.439], [0.009, 8.305, 21.631], [10.186, 10.054, 23.444], [9.039, 8.304, 23.024], [4.641, 9.187, 16.592], [9.158, 3.186, 19.534], [2.804, 7.891, 15.974], [9.776, 9.873, 15.915], [0.031, 10.241, 17.627], [3.787, 4.802, 23.022], [7.788, 1.304, 21.439], [9.114, 9.826, 19.002], [7.744, 3.056, 23.398], [7.789, 8.303, 21.439], [0.054, 3.12, 18.045], [3.311, 6.752, 18.169], [6.375, 3.055, 21.924], [1.33, 10.166, 19.728], [6.696, 10.14, 19.842], [6.788, 8.453, 17.823], [2.538, 1.305, 21.435], [5.26, 1.305, 21.632], [9.04, 1.303, 23.022], [0.009, 1.304, 21.628], [1.123, 6.556, 21.918], [2.396, 8.258, 19.266], [4.934, 3.053, 23.448], [6.376, 10.054, 21.921], [7.999, 1.358, 19.277], [5.262, 8.303, 21.63], [9.038, 4.804, 23.025], [7.744, 10.057, 23.396], [7.982, 8.118, 19.398], [2.535, 4.805, 21.437], [10.185, 6.555, 23.446], [7.55, 6.154, 15.773], [2.353, 6.725, 11.841], [9.202, 4.473, 17.222], [6.605, 5.279, 13.54], [1.391, 6.556, 19.854], [9.815, 9.428, 12.527], [0.995, 0.725, 12.728], [7.606, 3.517, 15.228], [7.774, 0.877, 15.4], [2.607, 9.477, 14.835], [1.645, 6.585, 15.158], [2.872, 4.477, 14.99], [4.615, 9.184, 13.292], [0.01, 2.817, 9.706], [9.611, 7.88, 14.484], [3.245, 1.051, 15.762], [6.988, 8.959, 14.842]]}, "notes_on_the_results": {"known_limit": "Where our DFT code holds a lanthanide's 4f shell in the core, it uses pslibrary's PAW files with an added f projector. That projector was set by agreement with VASP, so a repeat in VASP isn't wholly independent. "}, "run_times": ["melt and quench of 2 cells with the learned potential PET-MAD, 64 runs (161 atoms): 2,069 to 5,123 s each on 4 vCPUs (AMD EPYC, Intel Xeon).", "r²SCAN relaxation in our DFT code, 127 runs (161 atoms): 134 to 1,292 s each on 16 vCPUs (AMD EPYC, Intel Xeon).", "HSE06 single point in our DFT code, 4 runs (161 atoms): 418 to 782 s each on 16 vCPUs (AMD EPYC, Intel Xeon)."]}